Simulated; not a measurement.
{"material": "amorphous Ge₂₈Se₄₉S₂₃", "nominal_atomic_percent": {"Ge": 28.0, "S": 23.0, "Se": 49.0}, "how_its_cells_were_made": "A learned potential (a NEP) cooled 6 melts of about 100 atoms (starting temperature 1200 K) at 0.7 K/ps, under 0.3 GPa, and another, PET-MAD, annealed them. VASP, in r²SCAN+rVV10 without spin, then relaxed each glass's atoms and volume at 0 K. The melts were cooled under a load, which was chosen to bring six trial glasses near their measured densities. So fast a quench leaves more disorder than a real glass has, and the composition may really crystallise or unmix.", "cell": "Number 1 of 6. One cell's values scatter about the glass's.", "atoms_in_the_cell": {"Ge": 28, "S": 23, "Se": 49}, "structure": {"method": "A learned potential's quench, last relaxed in r²SCAN+rVV10 by our DFT code.", "cubic_cell_side_angstrom": 14.4, "positions_angstrom": {"Ge": [[8.28, 13.2, 9.92], [2.31, 2.34, 11.58], [12.19, 8.17, 9.5], [13.2, 1.06, 2.36], [7.87, 10.17, 0.31], [0.86, 7.9, 10.47], [9.33, 1.84, 11.62], [2.39, 5.55, 12.61], [13.18, 0.32, 5.96], [8.43, 4.07, 0.29], [6.6, 3.6, 10.18], [11.04, 12.96, 3.74], [7.0, 4.64, 2.97], [1.62, 10.71, 2.09], [10.76, 6.97, 7.15], [0.28, 2.18, 8.82], [3.58, 13.45, 2.16], [1.04, 3.11, 0.39], [5.82, 5.21, 12.54], [4.33, 14.34, 5.4], [8.01, 11.6, 3.51], [3.86, 1.34, 8.53], [7.41, 13.24, 6.91], [10.15, 11.88, 12.77], [12.39, 3.8, 6.52], [13.56, 4.42, 3.09], [14.13, 8.01, 2.64], [4.34, 10.86, 14.35]], "S": [[1.55, 12.83, 1.4], [4.18, 5.72, 13.96], [8.43, 12.25, 14.17], [13.23, 3.86, 8.59], [11.5, 1.78, 6.12], [0.19, 1.89, 11.05], [3.44, 13.86, 7.37], [14.06, 1.36, 0.32], [10.14, 11.0, 3.28], [13.96, 4.78, 5.27], [0.19, 9.43, 0.95], [6.99, 9.99, 2.37], [0.46, 4.85, 13.54], [2.76, 4.37, 10.76], [13.33, 6.97, 11.01], [5.96, 3.0, 12.25], [2.15, 7.73, 12.29], [4.08, 12.53, 4.13], [3.35, 1.75, 4.56], [3.67, 9.87, 1.85], [10.42, 4.83, 6.55], [9.68, 8.23, 5.68], [1.26, 3.8, 2.5]], "Se": [[8.99, 3.56, 10.04], [12.21, 13.41, 1.76], [12.25, 12.57, 5.72], [2.61, 11.07, 12.72], [9.37, 11.21, 10.65], [7.33, 4.26, 5.29], [6.25, 12.59, 8.87], [2.29, 2.97, 7.81], [3.98, 11.34, 10.85], [13.02, 7.59, 7.36], [10.86, 7.57, 3.94], [5.23, 13.04, 0.52], [9.37, 14.04, 7.98], [2.12, 6.91, 8.69], [11.61, 13.79, 12.79], [14.14, 14.4, 8.09], [6.57, 2.98, 1.28], [9.63, 8.69, 14.05], [4.79, 9.27, 10.09], [7.79, 13.8, 2.66], [11.76, 2.93, 2.68], [6.53, 0.67, 5.68], [11.19, 0.56, 10.81], [7.85, 5.98, 13.42], [3.87, 1.41, 2.44], [5.89, 5.88, 10.26], [7.57, 0.25, 11.67], [9.39, 0.21, 4.19], [10.05, 2.58, 13.79], [6.07, 2.27, 8.27], [9.95, 7.45, 9.36], [2.46, 8.84, 4.9], [5.28, 5.03, 6.14], [11.41, 10.21, 13.86], [3.61, 0.56, 10.72], [9.23, 5.13, 2.29], [0.54, 10.14, 9.66], [6.0, 9.45, 13.42], [5.28, 7.05, 4.95], [2.96, 2.11, 13.85], [1.72, 7.02, 3.51], [12.76, 9.12, 4.18], [0.3, 0.86, 4.22], [5.17, 6.16, 2.77], [12.85, 6.24, 1.73], [7.31, 11.19, 5.75], [12.62, 10.44, 10.06], [3.39, 8.83, 8.24], [0.99, 10.6, 4.4]]}}, "density": {"method": "The volume that VASP's r²SCAN+rVV10 gave after the learned potential's quench.", "known_error": "It was about 4% under the measured density in 32 chalcogenide glasses and films.", "g_per_cm3": 3.69}, "thermal_conductivity": {"method": "Calculated by the harmonic theory of Allen and Feldman, in r²SCAN+rVV10 without spin, by our plane-wave PAW DFT code. That relaxed the cell's atoms again at its volume, to 0.003 eV/Å, and found its force constants by perturbation theory, at 300 eV and Γ. They were interpolated to 4×4×4 wavevectors, with the long-ranged forces of the Born charges. A mode's diffusivity sums its couplings to the others by the heat flux, and we gave that sum's delta function a Gaussian's standard deviation of 0.49 meV, which is four spacings of the lower half of the modes. The modes have Bose–Einstein statistics, and the structure is frozen at every temperature. Anharmonicity, the long free paths of sound waves, any electrons' heat and a film's interfaces are left out.", "known_error": "It usually reads low, and it failed its check on changes. For about 35 chalcogenide glasses and films at room temperature, it gave a median of about 0.75 of the measured value, and 0.6 to 1.15 for eight in ten. Most bulk selenides read about 0.7, as did Ge₂Sb₂Te₅, the best-measured film, while one laboratory's films and two Te-rich glasses mostly read high. It followed the changes among bulk Ge–Ga–Se glasses, but among like tellurides it did worse than assuming none. Other temperatures are unchecked, and many such glasses soften or crystallise below 600 K.", "at_300_k_w_per_m_k": 0.134, "along_x_y_and_z_at_300_k_w_per_m_k": [0.12, 0.106, 0.174], "by_temperature_w_per_m_k": {"100 K": 0.113, "150 K": 0.124, "200 K": 0.129, "250 K": 0.132, "300 K": 0.134, "400 K": 0.136, "500 K": 0.136, "600 K": 0.137}}, "dielectric_response": {"method": "Perturbation theory in r²SCAN+rVV10 by our DFT code, on one shifted k-point, with the ions' part from the harmonic modes at Γ. One soft mode can dominate that part in a cell.", "known_error": "These weren't checked against measurements, and defect levels in a quenched cell's gap can inflate them. In 99 chalcogenide cells the electronic constant was a median 6% above that of a method in VASP, and the static one 9%.", "electronic_dielectric_constant": 5.45, "static_dielectric_constant": 6.98, "mean_born_charges_e": {"Ge": 2.4, "S": -1.35, "Se": -0.73}}, "run_times": ["r²SCAN+rVV10 relaxation, perturbation theory with a field and Allen–Feldman sums in our DFT code (100 atoms): 1,143 s on 16 vCPUs (AMD EPYC)."]}